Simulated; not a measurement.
{"formula": "Hf4W2Al3C3", "space_group": "C2/c", "property": "orbital make-up of the electronic states", "method": {"name": "r²SCAN, with Löwdin's projections of the states", "program": "our DFT code", "known_error": "In our tests on 61 crystals, our DFT code and VASP agreed within 0.05 eV on a centre and 1 point on a share nine times in ten, but another choice of orbitals often changes a share by 10 to 60% of itself, and typically moves a centre by 0.1 eV, or by 0.3 for an early metal's d and 0.7 for a metal's p."}, "notes": ["Our DFT code projects the states on free atoms' orbitals, made orthogonal by Löwdin's method, and our own script averages over energy, so counts and shares are approximate.", "A shell's centre is the mean energy of the middle 80% of its filled states, over all its element's atoms, and its marks are the means around their 10% and 90% points. Its count includes its share of the bonds, so a formally empty shell has one too.", "Energies are from the Fermi level, and states are counted down to −17 eV. A shell may have gaps between its marks, so its centre is a mean and needn't be a level. Weight in a distant band can pull a mark far out, and the centre too.", "Densities of states are of both spins, and are converged to about 5%, except beside narrow peaks and in dips. Those at the Fermi level are averaged over about 0.1 eV, so beside a steep edge they take in its tail.", "The rest of the states lies in shells that aren't named, such as most elements' outer s, or in no orbital, as between the atoms. Most metals' empty p shells aren't projected on, so their neighbours' counts and shares take in part of that weight.", "These states are calculated without spin–orbit coupling, which would split Hf 5d and W 5d."], "values": {"filled_shells": {"Hf 5d": {"electrons_per_atom": 3.0, "centre_eV": -3.27, "lower_mark_eV": null, "upper_mark_eV": -0.8}, "W 5d": {"electrons_per_atom": 4.8, "centre_eV": -3.39, "lower_mark_eV": -7.5, "upper_mark_eV": -0.9}, "Al 3p": {"electrons_per_atom": 2.2, "centre_eV": -3.19, "lower_mark_eV": -7.0, "upper_mark_eV": -1.2}, "C 2p": {"electrons_per_atom": 3.2, "centre_eV": -4.65, "lower_mark_eV": -6.5, "upper_mark_eV": -2.7}}, "states_at_the_fermi_level_per_eV_per_atom": 0.29, "mean_states_per_eV_per_atom_in_ranges_from_the_fermi_level": {"−1.5 to 0 eV": 0.35, "−0.3 to 0 eV": 0.23, "0 to 0.3 eV": 0.36, "0 to 1.5 eV": 0.38}, "shares_at_the_fermi_level_percent": {"Hf 5d": 46, "W 5d": 32, "Al 3p": 10, "C 2p": 6, "the rest": 6}, "states_at_the_fermi_level_per_eV_per_atom_of_its_element": {"Hf 5d": 0.41, "W 5d": 0.56, "Al 3p": 0.12, "C 2p": 0.07}}, "structure": {"cell": {"a": 9.469, "b": 5.477, "c": 14.226, "beta": 102.92}, "sites": [["Hf", "8f", 0.1146, 0.0803, 0.0947], ["Hf", "8f", 0.217, 0.086, 0.4053], ["W", "8f", 0.0591, 0.4138, 0.9185], ["Al", "4e", 0, 0.872, 0.25], ["Al", "8f", 0.1446, 0.4398, 0.249], ["C", "4c", 0.25, 0.25, 0], ["C", "8f", 0.0821, 0.2537, 0.5]], "relaxed_in": "r²SCAN", "starting_structure": "a calculated one from the Open Quantum Materials Database"}, "ground_state": {"method": "r²SCAN", "program": "our DFT code", "energy_above_hull_meV_per_atom": 92, "magnetic_order": "none"}, "notes_on_the_results": {"notes": ["Part of Hf 5d lies far down, among the s bands, which pull its lower mark down to −8.5 eV, so that isn't given as a value.", "Within 1.5 eV of the Fermi level the density of states, per eV and atom and averaged over about 0.1 eV, is highest (0.48) at −1.00 eV. Within 1.5 eV of the Fermi level it is lowest (0.21) at −0.25 eV."]}, "run_times": {"this_property": ["Our DFT code, r²SCAN single point with density of states (24 atoms, 8×8×8 k-mesh, 14×14×14 k-mesh for the density of states): 9.9 min on 16 vCPUs (Intel Xeon)."]}}